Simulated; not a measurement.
{"formula": "MnCoRh4Ga2", "space_group": "P4/mmm", "property": "orbital make-up of the electronic states", "method": {"name": "r²SCAN, with Löwdin's projections of the states", "program": "our DFT code", "known_error": "In our tests on 61 crystals, our DFT code and VASP agreed within 0.05 eV on a centre and 1 point on a share nine times in ten, but another choice of orbitals often changes a share by 10 to 60% of itself, and typically moves a centre by 0.1 eV, or by 0.3 for an early metal's d and 0.7 for a metal's p."}, "notes": ["Our DFT code projects the states on free atoms' orbitals, made orthogonal by Löwdin's method, and our own script averages over energy, so counts and shares are approximate.", "A shell's centre is the mean energy of the middle 80% of its filled states, over all its element's atoms, and its marks are the means around their 10% and 90% points. Its count includes its share of the bonds, so a formally empty shell has one too.", "Energies are from the Fermi level, and states are counted down to −12 eV, or −17 for Ga 4s and Ga 4p. A shell may have gaps between its marks, so its centre is a mean and needn't be a level. Weight in a distant band can pull a mark far out, and the centre too.", "Densities of states are of both spins, and are converged to about 5%, except beside narrow peaks and in dips. Those at the Fermi level are averaged over about 0.1 eV, so beside a steep edge they take in its tail.", "The rest of the states lies in shells that aren't named, such as most elements' outer s, or in no orbital, as between the atoms. Most metals' empty p shells aren't projected on, so their neighbours' counts and shares take in part of that weight.", "The remaining notes are on the crystal's structure and ground state.", "r²SCAN puts the magnetic metals Cr, Fe and Co too low in energy beside many of their compounds, so one that has been made can seem unstable, most of all where that element is among its competing phases.", "r²SCAN can give a metal moments that are too large, or that the real one lacks, and can choose the wrong order."], "structure": {"cell": {"a": 4.241, "c": 5.969}, "sites": [["Mn", "1a", 0, 0, 0], ["Co", "1d", 0.5, 0.5, 0.5], ["Rh", "4i", 0, 0.5, 0.255], ["Ga", "1b", 0, 0, 0.5], ["Ga", "1c", 0.5, 0.5, 0]], "relaxed_in": "r²SCAN", "starting_structure": "a calculated one from the Open Quantum Materials Database"}, "values": {"filled_shells": {"Mn 3d": {"electrons_per_atom": 5.5, "centre_eV": -2.67, "lower_mark_eV": -4.6, "upper_mark_eV": -0.8}, "Co 3d": {"electrons_per_atom": 7.5, "centre_eV": -3.1, "lower_mark_eV": -5.0, "upper_mark_eV": -0.7}, "Rh 4d": {"electrons_per_atom": 8.4, "centre_eV": -2.76, "lower_mark_eV": -5.0, "upper_mark_eV": -1.0}, "Ga 4s": {"electrons_per_atom": 1.2, "centre_eV": -7.4, "lower_mark_eV": -8.9, "upper_mark_eV": -2.4}, "Ga 4p": {"electrons_per_atom": 2.3, "centre_eV": -3.98, "lower_mark_eV": -6.1, "upper_mark_eV": -1.2}}, "states_at_the_fermi_level_per_eV_per_atom": 0.26, "mean_states_per_eV_per_atom_in_ranges_from_the_fermi_level": {"−1.5 to 0 eV": 0.86, "−0.3 to 0 eV": 0.23, "0 to 0.3 eV": 0.34, "0 to 1.5 eV": 0.51}, "shares_at_the_fermi_level_percent": {"Rh 4d": 49, "Co 3d": 26, "Ga 4p": 9, "Mn 3d": 8, "Ga 4s": 2, "the rest": 6}, "states_at_the_fermi_level_per_eV_per_atom_of_its_element": {"Mn 3d": 0.16, "Co 3d": 0.55, "Rh 4d": 0.26, "Ga 4s": 0.017, "Ga 4p": 0.096}}, "ground_state": {"method": "r²SCAN", "program": "our DFT code", "energy_above_hull_meV_per_atom": 10, "magnetic_order": "ferromagnetic"}, "notes_on_the_results": {"notes": ["Within 1.5 eV of the Fermi level the density of states, per eV and atom and averaged over about 0.1 eV, is highest (1.44) at the lower end of that range. Within 1.5 eV of the Fermi level it is lowest (0.21) at −0.10 eV."]}, "run_times": {"this_property": ["Our DFT code, r²SCAN single point with density of states (8 atoms, 810 k-points, 2,816-point k-mesh for the density of states, spin-polarised): 1.7 min on 16 vCPUs (Intel Xeon)."]}}